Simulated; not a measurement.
{"step": "(CH3)3CNH2* → CH3C(CH2)(CH3)NH2* + H*", "covered_by": "CH2CHCH2*, 3 in the cell, or 3.0 a nm²", "face": "Rh(111)", "about": "Part of a network of reactions for the thermal atomic layer deposition of Rh on itself. The slab was cut from the crystal at rev-vdW-DF2's lattice (a = 3.811 Å), and is 6.6 Å thick, with its lowest 50% of atoms held. In rev-vdW-DF2's tests of this slab with Cl, CO and an adatom, a finer k-mesh than the energies' moved an energy of adsorption by up to 0.01 eV (0.6%), a wider cell (where the site was the same) by 0.04 eV (2.1%), and more held layers by 0.06 eV (3.0%), where the percentages are of those energies' mean size. The clean slab has no moment in rev-vdW-DF2, but r²SCAN+rVV10 has a magnetic state that is 3 meV an atom lower, which isn't used.", "method": "Plane-wave PAW DFT in our DFT code. rev-vdW-DF2 made the structures and vibrations, from starts that learned potentials proposed, and r²SCAN+rVV10, optB88-vdW and RPBE are single points on those structures. optB88-vdW is close kin to rev-vdW-DF2, so their agreement shows little. RPBE has no dispersion, so it binds large fragments too weakly, to the slab and to each other. A star marks what is adsorbed. Energies are electronic, with no zero-point energy unless they say so. PET-MAD ran with D3 dispersion. The slab is Rh64, with its lowest 32 atoms held, in a cell of 1.01 nm² by 25 Å, with a dipole correction. Its k-mesh is 2×2 shifted for structures and 3×3 shifted for energies, which are extrapolated from a Gaussian smearing of 0.2 eV. Each energy had a search for lower electronic states. rev-vdW-DF2's also tested for a magnet, and the other methods have spin only where it found one. In a bond or a structure the slab's atoms are marked (s) and the layer's (l), and z is from the slab's highest atom under the layer alone. Atoms count as bonded within 1.22 times the sum of their covalent radii plus 0.1 Å, and hollows of different stacking aren't told apart. Wavenumbers are with the slab held still, so by the reduced mass the stretch of a bond to one of its atoms is too low, by up to about half where that atom is much the lighter. The layer is held still too, so the stretch of a heavy atom's bond to one of its light atoms can be several times too low. The layer's copies are spectators, and whatever the equation names is added to them. Every structure has that same count, which stay whole on the slab but are arranged anew, and its energy is taken against the layer alone, as its own search arranged it, which needn't be the lowest way. What is added can squeeze the spectators into the rest of a small cell, which can cost more than on a wide face at this coverage. Only a metal atom that is added, bare or in a complex, may bond to spectators, and not if one of its ligands is their like. Any other bond to one counts as another species, and so as another step. Whether such a layer would form, or last at a process's temperature, isn't tested here. Each reactant and product is at its lowest found, in a cell of its own with the whole layer.", "the_layer_alone_in_rev-vdW-DF2": {"copies_by_their_bonds": {"C to 1 Rh (×3)": 3}}, "search": "The learned potential PET-MAD began 18 scans and 40 guesses with the bonds half made, tried tops in 64 further arrangements of the spectators, and refined the lowest. DFT tried 2 of its lowest paths, and a lower one may exist. Moves between sites, of the spectators too, are taken to be faster than the step.", "known_errors": ["Against 15 barriers of small molecules on Ru, Rh, Ir and NiAl, derived from measurements (three are those of functionals that match molecular beams, one of them RPBE), the mean absolute error was 0.41 eV (46% of the mean size) in rev-vdW-DF2, 0.50 (55%) in r²SCAN+rVV10, 0.35 (39%) in optB88-vdW and 0.16 (18%) in RPBE. On average rev-vdW-DF2 put the 7 from the gas 0.56 eV (77%) too low, the 5 splittings on the surface 0.29 eV (31%) too low and the 3 recombinations 0.28 eV (22%) too high. In rev-vdW-DF2, 29 differences between them of over 0.2 eV (0.87 on average) were 58% off, and 86% had the right sign. So rev-vdW-DF2 missed our pass mark (0.2 eV and 25%, with differences under 50% off and 85% right in sign). RPBE met it. Trends between faces are barely tested. No measured case had a halogen, a precursor or a large ligand, or was on Mo or a silicide.", "That check is of clean faces. Among spectators only two values were checked, water's binding among O on Ru and CO's barrier to burning among O on Rh (with 0.44 of a layer, against the measured 0.5), and the mean absolute error was 0.18 eV (20% of the mean size) in rev-vdW-DF2, 0.33 (37%) in r²SCAN+rVV10, 0.18 (21%) in optB88-vdW and 0.27 (30%) in RPBE. These are too few for a pass.", "A lower arrangement may exist. A fragment that is no step's reactant has seldom had such a start.", "Of 161 random states and tops on covered faces, a search twice as long from another seed found one lower by over 0.1 eV for 29 (18%), by 1.12 eV at most, and only a higher one for 25. It found one for 1 of the 2 that had none.", "In 14 random cases with no spin in the narrower cells, VASP's r²SCAN+rVV10 gave the saddles' heights over their two ends within 0.008 eV of this program's on average (1.0% of their mean size), and 0.04 eV at worst."], "outcome": "The top is a saddle that was converged on DFT's forces, with a negative curvature along its mode. DFT relaxations from its two sides gave the structures before and after it. Those could stop at 0.05 eV/Å, so either may be a shelf and no true minimum.", "top_above_the_reactants_eV": {"covered": {"rev-vdW-DF2": 0.84, "r²SCAN+rVV10": 0.87, "optB88-vdW": 1.01, "RPBE": 1.38, "range": "0.54 eV, 53% of their mean size (0.17 eV without RPBE)"}, "clean": {"rev-vdW-DF2": 0.64, "r²SCAN+rVV10": 0.6, "optB88-vdW": 0.75, "RPBE": 0.92}}, "top_above_the_free_molecule_eV": {"covered": {"rev-vdW-DF2": 0.13, "r²SCAN+rVV10": -0.08, "optB88-vdW": 0.22, "RPBE": 2.4, "range": "2.48 eV, 351% of their mean size (0.30 eV without RPBE)", "signs": "differ"}, "clean": {"rev-vdW-DF2": -0.8, "r²SCAN+rVV10": -1.06, "optB88-vdW": -0.75, "RPBE": 0.6}}, "rise_of_the_top_from_the_clean_face_eV": {"rev-vdW-DF2": 0.93, "r²SCAN+rVV10": 0.98, "optB88-vdW": 0.98, "RPBE": 1.8, "range": "0.87 eV, 74% of their mean size (0.05 eV without RPBE)", "signs": "agree"}, "rates": {"about": "By transition-state theory, at kT/h over the highest in free energy of the top and the two sides, with no tunnelling, diffusion or count of equivalent paths. Where two fragments meet, a constant is per site, and is to be multiplied by both coverages. The adsorbate's atoms vibrate harmonically on a rigid slab, with imaginary modes and those under 50 cm⁻¹ raised to that, which understates the entropy of what is loosely bound. They leave out the layer's own vibrations and the entropy of its arrangements. The products apart have no energy here, so no rise to them is counted.", "°C": [200, 300, 400], "forward": {"rev-vdW-DF2_zero_point_change_to_the_top_eV": -0.17, "rev-vdW-DF2_prefactor_over_the_top_at_300_°C_per_s": "1.5e+12", "log10_rate_constant_per_s": {"rev-vdW-DF2": [5.0, 6.3, 7.2], "r²SCAN+rVV10": [4.6, 6.0, 6.9], "optB88-vdW": [3.2, 4.8, 5.9], "RPBE": [-0.8, 1.5, 3.2], "range": [5.8, 4.8, 4.0], "range_without_RPBE": [1.8, 1.5, 1.3]}}, "from_the_gas": {"about": "Of an ideal gas that is trapped at every collision, and then either leaves or takes this step, on 15 sites a nm². It assumes a free way to where the path begins, which may be a ready hole in the layer, so the real chance may be orders of magnitude lower.", "collisions_per_site_and_s_at_10_Pa": [9400.0, 8600.0, 7900.0], "log10_chance_per_collision_if_the_way_in_is_free": {"rev-vdW-DF2": [-5.9, -5.7, -5.5], "r²SCAN+rVV10": [-3.6, -3.8, -4.0], "optB88-vdW": [-6.9, -6.5, -6.2], "RPBE": [-30.1, -25.7, -22.6], "range": [26.5, 21.9, 18.6], "range_without_RPBE": [3.3, 2.7, 2.2]}}}, "in_rev-vdW-DF2": {"apart": {"(CH3)3CNH2*": "N to 1 Rh", "H*": "H to 3 Rh"}, "along_the_path": {"before": {"eV_against_the_top_on_the_structures_mesh": -0.68, "parting_C1–H3_Å": 1.11, "bonded": "N to 1 Rh"}, "top": {"eV_against_the_top_on_the_structures_mesh": 0.0, "parting_C1–H3_Å": 1.52, "bonded": "C to 1 Rh; H to 1 Rh; N to 1 Rh"}, "after": {"eV_against_the_top_on_the_structures_mesh": -0.46, "parting_C1–H3_Å": 2.42, "bonded": "C to 1 Rh; H to 3 Rh; N to 1 Rh"}}, "at_the_top": {"bonds_to_the_slab_Å": {"C1–Rh(s)": [2.25], "H3–Rh(s)": [1.69], "N14–Rh(s)": [2.15]}, "own_bonds_Å": {"C1–C5": 1.53, "C5–C6": 1.54, "C5–C10": 1.52, "C5–N14": 1.5}, "bader_charge_e": 0.06, "bader_charges_e": {"C1": -0.14, "C5": 0.33, "C6": 0.01, "C10": -0.0, "N14": -0.94}, "work_function_eV": {"the_layer_alone": 4.13, "with_it": 3.67}, "wavenumbers_cm-1": "945i 86 103 109 159 205 223 242 287 355 357 412 419 509 568 579 729 760 896 904 929 968 996 1049 1076 1100 1163 1218 1302 1346 1363 1384 1403 1422 1438 1446 1556 1609 2828 2924 2954 2961 2990 3004 3010 3029 3312 3378", "to_the_nearest_spectators_Å": ["H2–H(l) 1.85", "H15–H(l) 1.88", "H16–H(l) 2.00"], "structure_Å": "C1 0.00 0.00 2.16; H2 0.77 0.78 2.21; H3 -0.90 -0.50 1.04; H4 -0.89 0.39 2.68; C5 0.48 -1.28 2.85; C6 1.07 -0.90 4.22; H7 1.91 -0.20 4.11; H8 0.31 -0.42 4.85; H9 1.43 -1.80 4.75; C10 -0.64 -2.30 3.04; H11 -1.06 -2.62 2.07; H12 -1.45 -1.87 3.64; H13 -0.26 -3.20 3.56; N14 1.57 -1.90 2.03; H15 1.80 -2.83 2.41; H16 2.41 -1.33 2.13; Rh(s) 0.14 0.21 -0.08; Rh(s) 1.49 -2.12 -0.11; H(l) 1.89 2.24 2.43; H(l) 2.25 -4.65 2.43; H(l) 4.19 -2.21 2.42"}}, "notes": ["In RPBE the reactant lies above the free molecule at this structure, so barriers and rates from that state mean little there."], "doubts": ["The barrier to getting through the layer from the gas has no estimate here, and may be what limits this step."], "run_times": ["a search for a fragment's layers with the learned potential PET-MAD (136 atoms): 3,012 s on 16 vCPUs (AMD EPYC).", "anneals by molecular dynamics, and relaxations with a learned potential, and not DFT (88 atoms): 107 s on one shared H100.", "relaxations with a learned potential, and not DFT (88 atoms): 1 s on one shared H100.", "rev-vdW-DF2 relaxation of a slab in our DFT code, 4 runs (88 atoms): 83 to 105 s each on 16 vCPUs (AMD EPYC).", "rev-vdW-DF2 single point on a slab in our DFT code, with a search for lower electronic states, 3 runs (88 to 104 atoms): 38 to 1,003 s each on 16 vCPUs (AMD EPYC, Intel Xeon).", "a search for a fragment's poses with the learned potential PET-MAD (80 atoms): 501 s on 16 vCPUs (AMD EPYC).", "a search for a step's saddles with the learned potential PET-MAD, 2 runs (80 to 104 atoms): 1,000 to 1,353 s each on 16 vCPUs (AMD EPYC, Intel Xeon).", "a search for a fragment's poses among spectators with the learned potential PET-MAD (104 atoms): 718 s on 16 vCPUs (Intel Xeon).", "rev-vdW-DF2 search for a saddle and its ends in our DFT code, with the learned potential PET-MAD choosing the steps (104 atoms): 814 s on 16 vCPUs (AMD EPYC).", "r²SCAN+rVV10 single point on a slab in our DFT code, with a search for lower electronic states, 2 runs (88 to 104 atoms): 129 to 186 s each on 16 vCPUs (AMD EPYC).", "optB88-vdW single point on a slab in our DFT code, with a search for lower electronic states, 2 runs (88 to 104 atoms): 49 to 55 s each on 16 vCPUs (AMD EPYC).", "RPBE single point on a slab in our DFT code, with a search for lower electronic states, 2 runs (88 to 104 atoms): 44 to 60 s each on 16 vCPUs (AMD EPYC).", "rev-vdW-DF2 force constants of an adsorbate by finite differences in our DFT code, 3 runs (104 atoms): 645 to 709 s each on 16 vCPUs (AMD EPYC)."]}